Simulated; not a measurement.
{"formula": "Fe7P4", "space_group": "P-6m2", "property": "magnetocrystalline anisotropy and orbital moments", "method": {"name": "r²SCAN with spin–orbit coupling, in the projected form, by second variation, summed by tetrahedra, without the spins' canting", "program": "dft", "known_error": "On 20 ferromagnetic metals in our tests, given their measured structures and orders, it had the measured easy direction for 16 and the anisotropy constant within a factor of two for 10, but another order can reverse its sign. r²SCAN has no unique form for spins that can tilt. On 60 random magnets with small cells, in the DFT code but with smearing, older PAW data and coarser k-meshes, the spin–orbit part in its multicollinear form, which we trust less, differed from the projected form's by a median of 21%, and had the other sign for 6."}, "notes": ["In the calculated order, spins are parallel out to 2.64 Å, and opposed in half of the Fe2–Fe3 pairs at 2.68 Å and in half of the Fe1–Fe3 pairs at 2.84 Å. An element's sites are numbered as they come in the structure. The real crystal's pattern can be another.", "The anisotropy is for 0 K, and includes the dipolar energy. We haven't tested the orbital moments against measurements.", "The remaining notes are on the crystal's structure and ground state.", "r²SCAN puts the magnetic metals Cr, Fe and Co too low in energy beside many of their compounds, so one that has been made can seem unstable, most of all where that element is among its competing phases.", "r²SCAN can give a metal moments that are too large, or that the real one lacks, and can choose the wrong order."], "caution": "The crystal's structure or ground state is in some doubt; see the notes after the results.", "structure": {"cell": {"a": 6.58, "c": 3.395}, "sites": [["Fe", "1a", 0, 0, 0], ["Fe", "3j", 0.5408, 0.4592, 0], ["Fe", "3k", 0.1997, 0.8003, 0.5], ["P", "1c", "1/3", "2/3", 0], ["P", "3k", 0.8246, 0.1754, 0.5]], "relaxed_in": "r²SCAN", "starting_structure": "a calculated one from the Alexandria database"}, "values": {"anisotropy_constant_MJ_per_m3": -0.18, "anisotropy_energy_meV_per_magnetic_atom": -0.02, "easy_plane_at_right_angles_to": "c", "direction_is_clear_of_the_k_point_error": true, "orbital_moments_μB": {"spins along c": {"Fe1": 0.069, "Fe2": 0.045, "Fe3": 0.025}, "spins along a": {"Fe1": 0.051, "Fe2": 0.045, "Fe3": 0.035}}}, "ground_state": {"method": "r²SCAN", "program": "dft", "energy_above_hull_meV_per_atom": 98, "magnetic_order": "antiferromagnetic", "kind_of_order_is_decided_in_this_method": false}, "notes_on_the_results": {"notes": ["Spin–orbit coupling is added to the collinear state by second variation. In r²SCAN the spin moments within atomic spheres are Fe1 ±3.18, Fe2 ±2.24, Fe3 ±1.13 μB.", "The spins lie in the plane at right angles to c. Along c they cost 0.0199 meV per magnetic atom more, so K = −0.175 MJ/m³, to within about 0.023 from the k-points and how they are summed.", "In meV per magnetic atom, the energy along a less that along c is made of +0.028 from spin–orbit coupling in second variation with smearing, +0.005 from removing the smearing and −0.053 from the dipolar fields between the atoms (without a sample's shape). Half the change in each element's spin–orbit energy is Fe +0.030, P −0.003. That splits what two elements cause together equally between them, and would add up to the first part if second order were exact.", "Orbital moments are means over a site's atoms, projected on orthogonalised (Löwdin) atomic orbitals, in second variation, and positive where parallel to the atom's spin.", "The dipolar part is summed over the spin density of the run without spin–orbit coupling. It leaves out each atom's field on itself, taking an atom to be all the points that lie nearest to it. With touching spheres as the atoms, it would be −0.052 meV per magnetic atom, in place of −0.053.", "In its projected form, r²SCAN sees the spin density only along the direction that is being tested, so a tilt of the spins away from that direction has no exchange field. Symmetry lets the spins cant when they lie along some of these directions. The projected form leaves out the energy of that canting, which can exceed the whole anisotropy, and reverse its sign.", "The finest k-mesh has 1,440 points. The directions' energies are summed on it by tetrahedra, which have no smearing but converge more slowly with the k-mesh. The density, the spin and orbital moments and the elements' shares have a Gaussian smearing of 0.1 eV. The PAW data and the cutoff, of 561 eV, are the defaults of the DFT code.", "The remaining notes are on the crystal's structure and ground state.", "In its magnetic order, a distortion shifts atoms by up to 0.08 Å, which is averaged out in the structure that is given."]}, "run_times": {"this_property": ["r²SCAN single point (22 atoms, 180 k-points, spin-polarised): 49 s on 8 vCPUs (Intel Xeon).", "NumPy and SciPy, dipolar sum over the spin density: 8 s on 8 vCPUs (Intel Xeon).", "r²SCAN single point with force-theorem magnetic anisotropy, continued from the converged state (22 atoms, 180 k-points, 1,440-point k-mesh for the non-self-consistent bands, spin-polarised): 12 min on 8 vCPUs (Intel Xeon).", "Together these used 1.7 vCPU-hours."]}}